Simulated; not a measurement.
{"material": "amorphous Si₇₉Al₂₁ oxynitride with 13% N", "nominal_atomic_percent": {"Al": 7.56, "N": 8.32, "O": 55.7, "Si": 28.42}, "how_its_cells_were_made": "The learned potential PET-MAD-S 1.6 cooled 6 melts of about 100 atoms (starting temperature 3900 to 4500 K) at 85 to 98 K/ps, with its pressure corrected to DFT's, to 45% of their starting temperature, and then to 300 K in a few ps. VASP, in r²SCAN+rVV10 without spin, then relaxed each glass's atoms and volume at 0 K. Springs kept the hot anions from pairing. So fast a quench leaves more disorder than a real glass has, and the composition may really crystallise or unmix.", "cell": "Number 6 of 6. One cell's values scatter about the glass's.", "atoms_in_the_cell": {"Al": 8, "N": 8, "O": 56, "Si": 28}, "structure": {"method": "A learned potential's quench, last relaxed in r²SCAN+rVV10 by our DFT code.", "cubic_cell_side_angstrom": 11.223, "positions_angstrom": {"Al": [[6.71, 0.09, 4.07], [1.24, 8.18, 3.42], [5.48, 4.45, 7.56], [6.5, 7.44, 9.02], [0.8, 7.73, 0.26], [7.8, 8.96, 6.16], [5.16, 10.85, 6.24], [2.28, 0.3, 10.82]], "N": [[4.94, 8.28, 9.74], [7.89, 8.29, 1.36], [8.19, 8.59, 4.34], [3.76, 5.91, 2.01], [7.74, 6.47, 10.14], [7.56, 8.46, 7.92], [8.49, 9.95, 10.42], [6.95, 1.17, 9.73]], "O": [[5.28, 2.49, 0.14], [10.92, 8.61, 3.91], [10.47, 2.14, 8.7], [5.42, 3.36, 8.85], [1.11, 6.47, 3.42], [0.76, 11.11, 2.9], [3.86, 4.66, 4.49], [6.51, 10.11, 2.89], [3.68, 10.08, 6.48], [1.53, 4.04, 5.52], [3.73, 2.53, 6.12], [3.66, 7.53, 5.96], [7.93, 0.77, 0.97], [1.24, 2.12, 7.06], [5.85, 1.04, 7.24], [1.92, 4.14, 2.7], [10.28, 3.44, 6.4], [7.4, 3.79, 10.38], [8.14, 2.29, 7.47], [5.94, 6.45, 0.77], [3.54, 10.38, 10.56], [1.33, 5.97, 0.83], [3.0, 3.87, 0.25], [4.35, 8.52, 1.13], [0.08, 11.14, 7.47], [3.59, 6.09, 10.47], [5.89, 7.57, 3.1], [10.04, 1.52, 2.43], [1.68, 1.05, 9.37], [4.26, 3.15, 2.4], [0.25, 1.86, 4.61], [5.31, 0.97, 4.9], [0.82, 10.81, 0.19], [8.3, 5.77, 1.62], [6.68, 10.26, 5.66], [8.29, 10.93, 7.91], [9.78, 9.27, 6.17], [5.53, 6.27, 7.76], [8.39, 3.25, 1.74], [9.05, 4.51, 8.47], [2.95, 1.35, 0.81], [9.7, 4.65, 11.01], [10.24, 9.08, 8.56], [1.24, 8.89, 6.74], [9.98, 10.0, 1.58], [10.32, 7.94, 0.03], [3.72, 4.93, 6.97], [6.01, 10.38, 0.11], [10.62, 4.68, 2.26], [2.02, 8.11, 10.37], [9.79, 10.98, 4.34], [6.07, 3.57, 6.17], [7.61, 1.43, 3.52], [2.94, 7.08, 8.27], [2.42, 9.0, 4.35], [1.13, 8.75, 1.72]], "Si": [[0.37, 10.25, 1.57], [9.2, 9.03, 0.52], [9.7, 9.35, 4.48], [8.45, 1.71, 2.18], [4.95, 7.16, 1.82], [2.96, 5.44, 0.53], [0.58, 1.25, 8.27], [7.38, 1.02, 8.11], [5.32, 2.17, 6.02], [7.16, 8.64, 2.94], [8.48, 4.93, 9.95], [6.23, 2.73, 10.11], [3.96, 6.58, 7.19], [3.11, 3.98, 5.74], [3.38, 7.54, 9.76], [3.52, 4.48, 2.93], [0.47, 2.84, 5.86], [2.7, 8.92, 5.91], [11.06, 9.57, 7.25], [4.73, 9.45, 11.01], [7.51, 6.76, 0.62], [9.52, 3.11, 7.8], [9.28, 4.53, 1.36], [7.34, 11.19, 10.93], [3.86, 2.62, 0.89], [10.83, 0.77, 3.61], [0.85, 5.31, 2.39], [8.65, 9.51, 8.76]]}}, "density": {"method": "The volume that VASP's r²SCAN+rVV10 gave after the learned potential's quench.", "known_error": "It was 4% from the measured density (root mean square) in 45 oxide glasses and dense films.", "g_per_cm3": 2.36}, "thermal_conductivity": {"method": "Calculated by the harmonic theory of Allen and Feldman, in r²SCAN+rVV10 without spin, by our plane-wave PAW DFT code. That relaxed the cell's atoms again at its volume, to 0.003 eV/Å, and found its force constants by perturbation theory, at 500 eV and Γ. They were interpolated to 4×4×4 wavevectors, with the long-ranged forces of the Born charges. A mode's diffusivity sums its couplings to the others by the heat flux, and we gave that sum's delta function a Gaussian's standard deviation of 1.6 meV, which is four spacings of the lower half of the modes. The modes have Bose–Einstein statistics, and the structure is frozen at every temperature. Anharmonicity, the long free paths of sound waves, any electrons' heat and a film's interfaces are left out.", "known_error": "It usually reads low, and it failed its check on films. For about 55 bulk oxide glasses at room temperature, it gave a median 0.8 of the measured value, and 0.65 to 1.1 for eight in ten. About a quarter of those were measured as diffusivities, which we multiplied by our own heat capacities. For 19 oxide and nitride films the median was 0.8 too, but that range was 0.5 to 1.6, and it predicted the changes between one laboratory's films no better than assuming none. In–Zn and In–Ga–Zn oxides read 0.45 to 0.75, and no oxide of Hf or Zr could be checked. Other temperatures are nearly unchecked, and the cold values can be much lower still, as Si₃N₄'s was at 100 K.", "at_300_k_w_per_m_k": 0.896, "along_x_y_and_z_at_300_k_w_per_m_k": [0.909, 0.933, 0.845], "by_temperature_w_per_m_k": {"100 K": 0.413, "150 K": 0.598, "200 K": 0.729, "250 K": 0.825, "300 K": 0.896, "400 K": 0.992, "500 K": 1.05, "600 K": 1.09}}, "dielectric_response": {"method": "Perturbation theory in r²SCAN+rVV10 by our DFT code, on a shifted 2×2×2 mesh, with the ions' part from the harmonic modes at Γ. One soft mode can dominate that part in a cell.", "known_error": "These weren't themselves checked against measurements. In 356 oxide cells both constants were a median 2% above those of a method in VASP, whose static constant erred by about 25% against measured oxides. That one was 1.6 to 1.8 times too high for five of nine films with much La or Zr, and only 0.4 to 0.6 of the four highest measured constants, those of Nb₂O₅, SrTa₂O₆, LaLuO₃ and a bismuth borate.", "electronic_dielectric_constant": 2.38, "static_dielectric_constant": 4.5, "mean_born_charges_e": {"Al": 2.64, "N": -2.01, "O": -1.66, "Si": 3.13}}, "run_times": ["r²SCAN+rVV10 relaxation, perturbation theory with a field and Allen–Feldman sums in our DFT code (100 atoms): 423 s on 16 vCPUs (AMD EPYC)."]}